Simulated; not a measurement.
{"kind": "a ferroelectric domain wall's energy and its barrier to moving", "material": "ZrO₂", "phase": "the polar orthorhombic phase (Pca2₁), with its long axis a, its polar and spacer layers of oxygen stacked along b, and its polar axis c. Its non-polar parent is taken as the cubic fluorite", "condition": "a bulk crystal strained across its polar axis, by −1% in both directions, with c relaxed, as in a film", "wall": "180° wall on (010), with the tetragonal pattern kept and the polar layers shifted by half a cell", "domains": "B is A under the operation (a,−b,−c) about a cation's site of the cubic fluorite. The tetragonal pattern is the oxygen columns' alternating shift along a.", "route": "As the wall moves, each oxygen stays within its own tetrahedron of cations.", "method": "Plane-wave PAW DFT at 0 K, with no applied field and no zero-point energy, in our DFT code, whose builds are named with the runs below. The main method is r²SCAN+rVV10, on whose forces the structures were relaxed. The periodic cell has 132 sites and two walls, and is 55 Å long. Its first two vectors are the single domain's, and its third was free, under that domain's own stress, so that the energies are enthalpies. The two domains were joined at a plane and relaxed, from 1 start. The learned potential PET-MAD then relaxed 15 shaken or shifted copies of one wall, and DFT tried 1 of the other forms that it found. The step is a climbing elastic band of 7 images, on which one wall moves by 5.01 Å to its next like place, everywhere at once. PET-MAD relaxed 6 starting paths, and DFT 1 of them, with steps that the potential proposed. For those starts and steps, a rough term for long-range electric fields was added to the potential. All that was done again in r²SCAN and PBEsol, each from its own relaxed crystal. The values in LDA and HSE06 are single points on the main method's structures, stretched to each one's own lattice, which tend to agree better than separate relaxations would. VASP 6.6.1 repeated the main method's points, with its own PAW potentials at 600 eV. Our DFT code's energies are on a 4×4×1 k-mesh through Γ, where the relaxations had it shifted, at a cutoff of 540 eV (510 in HSE06). Its search for lower electronic states was on for each of those points, which were closed shells, without spin. A real wall moves far more easily, by small nuclei and with the help of heat.", "numerical_checks": "In a few early wurtzites and PbTiO₃, VASP's wall energies and barriers on the same structures lay within 3% of these. In 19 walls a search three times as wide changed no energy by over 0.1%, and lowered no barrier by over 3.4 mJ/m² (7%). In short cells of 17 wurtzites and PbTiO₃ the RPA's wall energies lay 3 to 14% over r²SCAN's, and its barriers within 9%. In AgI, CuI and CuBr its energies were 25 to 290% higher, and its barriers up to 41%. In nine fluorites its energies lay within 3%, but for the Pbca wall's, which were about 10 mJ/m² (35 to 71%) lower, and its barriers were up to 54% higher. In longer cells GaN's values moved by under 1%, and the energy and barrier of PbTiO₃'s 90° wall by 1.5 and 11%.", "series": ["The 180° wall on (010), with the tetragonal pattern kept and the polar layers shifted by half a cell, moving so that each oxygen stays within its own tetrahedron of cations, in bulk ZrO₂ that is strained across its polar axis, changing the biaxial strain"], "lab_check": "No measured wall energy, barrier or binding energy was found for HfO₂ or ZrO₂, so these values are unchecked. Of the first twelve 180° walls calculated in Hf₀.₅Zr₀.₅O₂, the main method's lowest is the one that is locally Pbca, which is the one that has been imaged (PMC8814215). That is a weak test, since earlier calculations agree. A preprint's line scans find more La at two of HfO₂'s walls than in the domains (arXiv:2603.15041), and our mark, set beforehand, was that La paired with a vacancy binds by over 0.05 eV at more than half of the walls. It does so at four of the six that were calculated, one of them by only 0.07 eV, and the other two give no binding, since the vacancy hops. That too is weak, as it tests only a sign, and our rule for telling a hop was settled after those runs.", "wall_energy_mJ_per_m2": {"r²SCAN+rVV10": 297.4, "r²SCAN": 280.1, "PBEsol": 279.1, "LDA": 285.3, "HSE06": 270.0, "r²SCAN+rVV10 in VASP": 291.9}, "barrier_to_one_step_mJ_per_m2": {"r²SCAN+rVV10": 39.2, "r²SCAN": 43.7, "PBEsol": 40.4, "LDA": 24.5, "HSE06": 44.5, "r²SCAN+rVV10 in VASP": 37.4}, "agreement": "The methods agree on the sign of the wall's energy, and span 9% of the largest value. The methods agree on the sign of the barrier, and span 45% of the largest value.", "frame": "The wall lies in the xy plane, with the domain A above it and B below, and a step moves it upwards, so that B grows. From the non-polar parent, A's cations are shifted against its anions towards +x, and B's towards −x, and at a 90° wall both towards +z as well. A row is a line of atoms along x.", "in_r²SCAN+rVV10": {"single_domain": {"lattice_Å": {"a": 5.219, "b": 5.01, "c": 5.116}, "tensile_stress_GPa": {"a": -4.8, "b": -4.7, "c": 0.0}, "change_of_polarisation_as_the_wall_passes_by_Berry_phases_µC_per_cm2": 114.3}, "expansion_across_the_wall_pm": 8, "offset_of_A's_cation_lattice_from_B's_along_x_and_y_pm": [-1, 0], "rows_across_the_wall": {"columns": "element, height above the wall (Å), shift along x (Å) from the middle of its four cations in the cubic parent", "rows": ["O -8.8 0.570", "O -8.8 0.576", "O -6.3 0.014", "O -6.3 0.012", "O -3.8 0.443", "O -3.8 0.505", "O -1.3 0.061", "O -1.3 -0.046", "O 1.2 -0.061", "O 1.2 0.045", "O 3.8 -0.442", "O 3.8 -0.505", "O 6.3 -0.014", "O 6.3 -0.012", "O 8.8 -0.571", "O 8.8 -0.579"]}, "bonds_and_charges": {"about": "An ion's neighbours are the counter-ions within 1.27 times the mean of its three shortest bonds.", "in_a_domain": {"Zr": {"ions_by_number_of_neighbours": {"7": 4}, "shortest_mean_longest_bond_Å": [2.026, 2.151, 2.238], "least_and_most_Bader_charge": [2.69, 2.69]}, "O": {"least_and_most_Bader_charge": [-1.35, -1.34]}}, "within_2.9_Å_of_the_wall": {"Zr": {"ions_by_number_of_neighbours": {"7": 4, "8": 2}, "shortest_mean_longest_bond_Å": [2.026, 2.185, 2.383], "least_and_most_Bader_charge": [2.69, 2.7]}, "O": {"least_and_most_Bader_charge": [-1.36, -1.34]}}, "the_same_at_the_top_of_the_step": {"Zr": {"ions_by_number_of_neighbours": {"8": 4}, "shortest_mean_longest_bond_Å": [2.063, 2.23, 2.558], "least_and_most_Bader_charge": [2.69, 2.7]}, "O": {"least_and_most_Bader_charge": [-1.36, -1.33]}}}, "step": {"wall's_area_in_the_cell_Å2": 26.7, "images'_energies_meV": [0, 26, 61, 65, 58, 65, 61, 26, 0], "share_of_the_step's_dipole_by_formal_charges": [0.0, 0.13, 0.25, 0.36, 0.5, 0.64, 0.75, 0.88, 1.0], "furthest_move": "O, by 0.75 Å", "order": "The cell's 4 moving rows go one after another.", "field_that_would_tilt_every_image_below_the_start_to_first_order_MV_per_cm": 2.5}}, "in_r²SCAN": {"lattice_Å": {"a": 5.233, "b": 5.021, "c": 5.13}, "tensile_stress_GPa": {"a": -4.6, "b": -4.6, "c": 0.0}, "change_of_polarisation_as_the_wall_passes_by_Berry_phases_µC_per_cm2": 110.6}, "in_PBEsol": {"lattice_Å": {"a": 5.204, "b": 5.0, "c": 5.105}, "tensile_stress_GPa": {"a": -4.7, "b": -4.5, "c": 0.0}, "change_of_polarisation_as_the_wall_passes_by_Berry_phases_µC_per_cm2": 115.4}, "band_edges": {"about": "On the k-mesh, with the potentials lined up in the middles of the domains.", "r²SCAN+rVV10": {"gap_of_a_single_domain_eV": 4.401, "gap_of_the_cell_with_walls_eV": 4.364, "shifts_of_its_valence_and_conduction_edges_eV": [0.05, 0.02]}, "HSE06": {"gap_of_a_single_domain_eV": 5.527, "gap_of_the_cell_with_walls_eV": 5.484, "shifts_of_its_valence_and_conduction_edges_eV": [0.06, 0.02]}}, "structure_in_r²SCAN+rVV10": {"about": "The atoms within 5.5 Å of the plane where the domains were joined, in Å.", "cell": [[5.116, 0.0, 0.0], [0.0, 5.219, 0.0], [0.0, 0.0, 55.273]], "atoms": ["Zr 0.000 0.147 -5.117", "Zr 2.558 2.462 -5.117", "O 1.754 0.755 -4.063", "O 4.313 1.854 -4.063", "O 1.816 3.348 -3.476", "O 4.375 4.480 -3.476", "Zr 0.065 2.723 -2.452", "Zr 2.623 -0.114 -2.452", "O 1.373 1.481 -1.311", "O 3.931 1.128 -1.310", "O 1.266 4.149 -1.199", "O 3.824 3.679 -1.199", "Zr 0.000 0.048 0.008", "Zr 2.558 2.561 0.008", "O 1.186 1.127 1.325", "O 3.744 1.481 1.325", "O 1.292 3.678 1.214", "O 3.850 4.149 1.214", "Zr -0.065 2.723 2.467", "Zr 2.494 -0.115 2.468", "O 0.805 1.853 4.078", "O 3.363 0.755 4.078", "O 0.742 4.479 3.491", "O 3.300 3.348 3.491", "Zr 0.001 0.147 5.133", "Zr 2.559 2.462 5.133"]}, "run_times": ["r²SCAN+rVV10 relaxation of the unit cell in our DFT code, with starts or steps proposed by the learned potential PET-MAD, and its Berry phases, 2 runs (12 atoms): 42 to 53 s each on 8 vCPUs (AMD EPYC).", "r²SCAN+rVV10 relaxations and elastic bands of a clean wall in our DFT code, with starts or steps proposed by the learned potential PET-MAD and a rough term for long-range fields (132 atoms): 4,196 s on 16 vCPUs (AMD EPYC).", "r²SCAN+rVV10 single points in our DFT code, with a search for lower electronic states (132 atoms): 615 s on 16 vCPUs (AMD EPYC).", "LDA relaxation of the unit cell in our DFT code, with starts or steps proposed by the learned potential PET-MAD, and its Berry phases, 2 runs (12 atoms): 42 to 62 s each on 8 vCPUs (AMD EPYC).", "LDA single points in our DFT code, with a search for lower electronic states (132 atoms): 132 s on 16 vCPUs (AMD EPYC).", "HSE06 relaxation of the unit cell in our DFT code, with starts or steps proposed by the learned potential PET-MAD, 2 runs (12 atoms): 51 to 150 s each on 8 vCPUs (AMD EPYC).", "HSE06 single points in our DFT code, with a search for lower electronic states (132 atoms): 105 s on one H200.", "r²SCAN relaxation of the unit cell in our DFT code, with starts or steps proposed by the learned potential PET-MAD, and its Berry phases, 2 runs (12 atoms): 49 to 102 s each on 8 vCPUs (AMD EPYC).", "r²SCAN relaxations and elastic bands of a clean wall in our DFT code, with starts or steps proposed by the learned potential PET-MAD and a rough term for long-range fields (132 atoms): 3,235 s on 16 vCPUs (AMD EPYC).", "r²SCAN single points in our DFT code, with a search for lower electronic states (132 atoms): 799 s on 16 vCPUs (Intel Xeon).", "PBEsol relaxation of the unit cell in our DFT code, with starts or steps proposed by the learned potential PET-MAD, and its Berry phases, 2 runs (12 atoms): 51 to 80 s each on 8 vCPUs (AMD EPYC).", "PBEsol relaxations and elastic bands of a clean wall in our DFT code, with starts or steps proposed by the learned potential PET-MAD and a rough term for long-range fields (132 atoms): 2,770 s on 16 vCPUs (AMD EPYC).", "PBEsol single points in our DFT code, with a search for lower electronic states (132 atoms): 175 s on 16 vCPUs (AMD EPYC)."]}